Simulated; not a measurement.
{"formula": "CdZn2O3", "space_group": "Cc", "property": "Bader charges", "method": {"name": "r²SCAN, with Bader's analysis of the density", "program": "our DFT code", "known_error": "In our tests on over 100 crystals, our DFT code's and VASP's mean charges of an element differed by 0.01 e in the median, and by about 0.3 e at most, in perchlorates, where our DFT code's match a calculation with all the electrons."}, "notes": ["A Bader charge is not an oxidation state: in a salt it's usually smaller, and in an alloy it also counts how the atoms share the space.", "Our own script averages the atoms' charges, and gives any maximum of the density on a bond between two like atoms of a non-metal or metalloid to those atoms.", "The remaining notes are on the crystal's structure and ground state.", "The gap of an oxide of Zn, Cd, In or tetravalent Sn in r²SCAN is often half the real one."], "values": {"mean_charges_e": {"Cd": 1.2, "Zn": 1.27, "O": -1.25}, "mean_basin_volumes_Å3": {"Cd": 16.5, "Zn": 10.7, "O": 13.5}}, "structure": {"cell": {"a": 5.762, "b": 10.077, "c": 5.715, "beta": 108.59}, "sites": [["Cd", "4a", 0, 0.0877, 0], ["Zn", "4a", 0.0005, 0.4177, 0.0065], ["Zn", "4a", 0.0016, 0.2558, 0.5078], ["O", "4a", 0.0988, 0.4189, 0.3712], ["O", "4a", 0.1405, 0.2671, 0.8738], ["O", "4a", 0.143, 0.0985, 0.4027]], "relaxed_in": "r²SCAN", "starting_structure": "a calculated one from the Alexandria database"}, "ground_state": {"method": "r²SCAN", "program": "our DFT code", "energy_above_hull_meV_per_atom": 47, "magnetic_order": "none"}, "run_times": {"this_property": ["Our DFT code, r²SCAN single point with Bader charges (12 atoms, 294 k-points): 76 s on 4 vCPUs (Intel Xeon)."]}}